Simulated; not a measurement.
{"fragment": "CN", "formula": "CN", "face": "Mo(321)", "about": "Part of a network of reactions for the thermal atomic layer deposition of Mo on itself. The slab was cut from the crystal at rev-vdW-DF2's lattice (a = 3.149 Å), and is 8.2 Å thick, with its lowest 45% of atoms held. It has narrow (110) terraces, between close-packed steps. In rev-vdW-DF2's tests of this slab with Cl, CO and an adatom, a finer k-mesh than the energies' moved an energy of adsorption by up to 0.02 eV (0.9%), a wider cell (where the site was the same) by 0.010 eV (0.5%), and more held layers by 0.007 eV (0.4%), where the percentages are of those energies' mean size.", "method": "Plane-wave PAW DFT. rev-vdW-DF2 made the structures and vibrations, from starts that learned potentials proposed, and r²SCAN+rVV10, optB88-vdW and RPBE are single points on those structures. optB88-vdW is close kin to rev-vdW-DF2, so their agreement shows little, and RPBE has no dispersion, so it binds large fragments too weakly. A star marks what is adsorbed. Each fragment is alone in its cell on a clean face, where a film that grows is crowded and rough. Energies are electronic, with no zero-point energy unless they say so. The slab is Mo66, with its lowest 30 atoms held, in a cell of 1.11 nm² by 22.5 Å, with a dipole correction. Its k-mesh is 2×2 shifted for structures and 3×3 for energies, which are extrapolated from a Gaussian smearing of 0.2 eV. Each energy had a search for lower electronic states. rev-vdW-DF2's also tested for a magnet, and the other methods have spin only where it found one. Free molecules and solids were relaxed in rev-vdW-DF2 too, in cells and meshes of their own, and each method has one cutoff for them and the slab. Atoms count as bonded within 1.22 times the sum of their covalent radii plus 0.1 Å, and hollows of different stacking aren't told apart. Wavenumbers are with the slab held still, so by the reduced mass the stretch of a bond to one of its atoms is too low, by up to about half where that atom is much the lighter.", "search": "The learned potential PET-MAD relaxed 40 starts, which were made by docking it at random sites. It then tried 16 changes to the lowest. Another learned potential relaxed 48 more starts. DFT relaxed 3 of the proposed structures.", "known_errors": ["Against 9 binding energies of H, O and small molecules on Ru, Rh and Ir, derived from measurements, the mean absolute error was 0.33 eV (29% of the mean size) in rev-vdW-DF2, 0.49 (43%) in r²SCAN+rVV10, 0.33 (29%) in optB88-vdW and 0.29 (25%) in RPBE. In rev-vdW-DF2, all of them were too strong. RPBE's error is mostly that of NH₃ and two alkanes, which it binds too weakly or not at all. In rev-vdW-DF2, 7 differences between them of over 0.2 eV (0.61 on average) were 25% off, and 100% had the right sign. So rev-vdW-DF2 missed our pass mark (0.2 eV and 25%, with differences under 50% off and 85% right in sign). Trends between faces are barely tested. No measured case had a halogen, a precursor or a large ligand, or was on Mo or a compound.", "A random 75 early fragments were searched again, about three times as hard and from another seed. In rev-vdW-DF2 that found a state over 0.1 eV lower (3% of a mean formation energy) in 6 of them, by at most 0.8 eV. The larger ones among them had had about 50 to 65 starts on PET-MAD, where later ones have 112."], "formation_energy_eV": {"reaction": "CH4(g) + NH3(g) → CN* + 3.5 H2(g)", "rev-vdW-DF2": 0.36, "r²SCAN+rVV10": 0.47, "optB88-vdW": 0.37, "RPBE": 1.09, "range": "0.73 eV, 128% of their mean size (0.11 eV without RPBE)", "signs": "agree"}, "in_rev-vdW-DF2": {"bonded": "C to 4 Mo; N to 3 Mo", "bonds_to_the_slab_Å": {"C1–Mo(s)": [2.06, 2.21, 2.58, 2.65], "N2–Mo(s)": [2.14, 2.14, 2.27]}, "own_bonds_Å": {"C1–N2": 1.32}, "bader_charge_e": -1.45, "bader_charges_e": {"C1": -0.14, "N2": -1.31}, "work_function_eV": {"clean": 4.45, "with_it": 4.54}, "d_band_centre_of_the_bonded_atoms_when_clean_eV": -0.19, "largest_move_of_a_slab_atom_Å": 0.17, "wavenumbers_cm-1": "151 337 385 422 496 1241", "poses_and_their_eV_above_it_on_the_structures_mesh": [["C to 4 Mo; N to 3 Mo", 0.0], ["C to 4 Mo; N to 3 Mo", 0.11], ["C to 3 Mo; N to 3 Mo", 0.21]], "structure_Å": "C1 0.00 0.00 0.32; N2 -1.22 -0.36 0.66; Mo(s) 0.88 -1.65 -1.45; Mo(s) -1.19 0.28 -1.51; Mo(s) 1.66 0.78 -0.62; Mo(s) -1.12 -2.38 -0.02; Mo(s) -3.28 -0.43 0.08"}, "run_times": ["a search for a fragment's poses with the learned potential PET-MAD (68 atoms): 85 s on 16 vCPUs (AMD EPYC).", "relaxations with a learned potential, and not DFT (68 atoms): 7 s on one shared H100.", "rev-vdW-DF2 relaxation of a slab, 4 runs (66 to 68 atoms): 29 to 79 s each on 16 vCPUs (AMD EPYC).", "rev-vdW-DF2 single point on a slab, with a search for lower electronic states, 3 runs (66 to 68 atoms): 15 to 360 s each on 16 vCPUs (AMD EPYC).", "r²SCAN+rVV10 single point on a slab, with a search for lower electronic states, 2 runs (66 to 68 atoms): 109 to 290 s each on 16 vCPUs (AMD EPYC, Intel Xeon).", "optB88-vdW single point on a slab, with a search for lower electronic states, 2 runs (66 to 68 atoms): 31 to 111 s each on 16 vCPUs (AMD EPYC, Intel Xeon).", "RPBE single point on a slab, with a search for lower electronic states, 2 runs (66 to 68 atoms): 29 to 66 s each on 16 vCPUs (AMD EPYC).", "rev-vdW-DF2 force constants of an adsorbate by finite differences in the DFT code (68 atoms): 160 s on 16 vCPUs (AMD EPYC)."]}